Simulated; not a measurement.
{"reaction": "[Y(NH2)3]2 → 2 Y(NH2)3", "what": "Splitting the dimer of triamidoyttrium, in the gas", "ligands": {"NH2": "amido"}, "about": "Each species is calculated as one uncharged molecule in vacuum, in its lowest form found, whatever its form in a real solid, liquid or vapour. Molecules are chosen to fill series, and some have never been made.", "series": ["Splitting the dimer of M(NH2)3, in the gas", "Splitting the dimer of YZ3, in the gas"], "method": {"program": "The DFT code, in Gaussian basis sets, with all electrons and scalar relativity (X2C).", "structures": "Shapes, conformers and spins were searched with the learned potential OrbMol-v2. The lowest few of each spin were then relaxed in PBE0-D3(BJ), which also gave the harmonic vibrations. That used x2c-TZVPPall on C and H, and the energies' basis on other atoms.", "energies": "Single points on those structures, each with a search for lower electronic states, in x2c-TZVPPall (quadruple zeta from K on) with added diffuse functions, and with no counterpoise correction. Open shells are unrestricted, and so is a singlet where that lowers it. Each species has the spin that is lowest in ωB97M-V, which is the main method. ωB97M(2) is a double hybrid.", "CCSD(T)": "On restricted Hartree–Fock orbitals, in x2c-TZVPPall, plus MP2's change on going to x2c-QZVPPall with added diffuse functions. Hf to Hg instead have cc-pwCVTZ-PP and cc-pwCVQZ-PP, with core potentials. The valence is correlated, with any shells just under it, and the rest is frozen. It isn't extrapolated to a complete basis.", "thermal_terms": "An ideal gas at 1 bar, of rigid rotors with PBE0-D3(BJ)'s unscaled harmonic vibrations. The entropy of modes under about 100 cm⁻¹ is damped by Grimme's formula. Only one conformer counts, so entropies and free energies of floppy molecules are rough. All the methods share these terms, and the spin–orbit shift.", "charges_and_bond_orders": "Intrinsic charges and spin populations come from the DFT code's own form of intrinsic atomic orbitals, and bond orders are Wiberg–Mayer indices in similar orbitals.", "spin_orbit_coupling": "Its shift is that of self-consistent two-component PBE0, in a triple-zeta basis with spin–orbit core potentials on heavy atoms. A light degenerate radical has its first-order lowering instead, and a free F, Cl or Br atom has its hydride's shift plus that lowering (an atom's from the DFT code's built-in PBE atom)."}, "check_against_measurements": "This reaction counts as unchecked, as the check had too few cases like it. On 20 measured enthalpies of splitting dimers (halides of Li, Na, K, Al, Ga, In, Sn and Fe, and Al2Me6), ωB97M-V is off by a mean of 5 kJ/mol (3.1%), and passes the marks that were set beforehand.", "check_of_the_search": "Of 139 random reactions that were searched again, with 2.5 times the effort and other random starts, 0 of 263 species and 2 of 32 saddles came out over 4 kJ/mol lower. The largest fall in a barrier was 41 kJ/mol (13%). The reaction enthalpies moved by a mean of 0.1 kJ/mol (0.04%). That leaves out 1 whose repeat hadn't ended.", "products_less_reactants": {"enthalpy_at_298_K_kJ_per_mol": {"ωB97M-V": 273.2, "PBE0-D3(BJ)": 258.0, "r²SCAN-D4": 261.8, "ωB97M(2)": 283.7, "CCSD(T)": 292.2}, "agreement": "The 5 values agree on its sign. They span 34 kJ/mol, or 12% of ωB97M-V's.", "its_parts_kJ_per_mol": {"ωB97M-V electronic energy": 285.1, "spin–orbit shift": -0.1, "PBE0-D3(BJ) zero-point energy": -16.6, "heating to 298 K": 4.8}, "PBE0-D3(BJ)_entropy_at_298_K_J_per_mol_K": 206, "ωB97M-V_Gibbs_energy_at_1_bar_kJ_per_mol": {"298 K": 212, "500 K": 169, "700 K": 127}, "D3(BJ)_dispersion's_part_of_PBE0's_value_kJ_per_mol": 22.9}, "ceilings_on_the_rate": {"method": "A rough ceiling, as no path was searched: the equilibrium constant, times the rate at which the two products would rejoin if every collision of hard spheres 5 Å across did so, and at most kT/h. A barrier to rejoining, a change of spin or the need to line up makes the real rate lower, perhaps by powers of ten. It's the forward rate alone, in the high-pressure limit, so a small molecule at a reactor's pressure can be far slower, and a surface far faster. The rates aren't checked against measurements, and an error of 10 kJ/mol changes one 8-fold at 300 °C. The methods share their entropies, whose error can be tenfold too, and isn't in the spread.", "200 °C": {"log10_of_the_rate_per_s": {"ωB97M-V": -9.9, "PBE0-D3(BJ)": -8.3, "r²SCAN-D4": -8.7, "ωB97M(2)": -11.1, "CCSD(T)": -12.0}, "spread_across_methods_in_powers_of_ten": 3.8, "in_ωB97M-V": {"set_by": "the products' parting", "ΔH_kJ_per_mol": 273, "log10_of_the_prefactor_of_exp(−ΔH/RT)_per_s": 20.2}}, "300 °C": {"log10_of_the_rate_per_s": {"ωB97M-V": -4.7, "PBE0-D3(BJ)": -3.3, "r²SCAN-D4": -3.7, "ωB97M(2)": -5.6, "CCSD(T)": -6.4}, "spread_across_methods_in_powers_of_ten": 3.1, "in_ωB97M-V": {"set_by": "the products' parting", "ΔH_kJ_per_mol": 272, "log10_of_the_prefactor_of_exp(−ΔH/RT)_per_s": 20.1}}, "400 °C": {"log10_of_the_rate_per_s": {"ωB97M-V": -1.0, "PBE0-D3(BJ)": 0.2, "r²SCAN-D4": -0.1, "ωB97M(2)": -1.8, "CCSD(T)": -2.5}, "spread_across_methods_in_powers_of_ten": 2.6, "in_ωB97M-V": {"set_by": "the products' parting", "ΔH_kJ_per_mol": 271, "log10_of_the_prefactor_of_exp(−ΔH/RT)_per_s": 20.0}}}, "species": [{"species": "[Y(NH2)3]2", "name": "triamidoyttrium dimer", "formula": "H12N6Y2", "spin": "singlet", "starts_relaxed": {"by the learned potential": 88, "by DFT, until clearly higher": 5}, "in_PBE0-D3(BJ)": {"bonds_to_the_centre": [{"ligand": "NH2", "count": 4, "binds": "bridging", "distances_Å": {"Y–N": [2.37, 2.413]}, "sum_of_those_bonds'_orders": 0.96, "ligand's_intrinsic_charge_e": -0.44}, {"ligand": "NH2", "count": 2, "distances_Å": {"Y–N": 2.169}, "bond_order": 0.91, "relaxed_force_constant_N_per_m": 219, "ligand's_intrinsic_charge_e": -0.46}], "angles_degrees": {"N–Y–N": [68, 104, 106, 127, 128]}, "distance_between_the_centres_Å": 2.914, "bond_order_between_the_centres": 0.09, "centre's_charge_e": {"intrinsic": 1.33, "Bader": 2.16}, "dipole_moment_D": 0.02, "highest_filled_level_eV": -6.15, "orbital_gap_eV": 5.26, "zero_point_energy_kJ_per_mol": 394.4, "entropy_at_298_K_J_per_mol_K": 499, "strongest_harmonic_infrared_bands_[cm⁻¹,km/mol]": [[432, 237], [448, 272], [519, 315], [556, 209], [635, 555]], "atoms_Å": "Y 0.000 0.000 0.000; N 0.611 1.962 -1.180; H 0.008 2.776 -1.137; H 1.556 2.321 -1.091; N -0.440 -1.654 -1.643; H 0.164 -2.467 -1.705; H -1.383 -2.011 -1.747; N 1.909 -0.374 -1.427; H 2.722 0.219 -1.303; H 2.273 -1.318 -1.502; Y 0.177 0.317 -2.891; N -1.730 0.697 -1.532; H -2.097 1.638 -1.443; H -2.542 0.099 -1.638; N 0.318 0.561 -5.042; H 1.143 0.440 -5.617; H -0.423 0.820 -5.682; N -0.126 -0.224 2.154; H 0.035 0.494 2.850; H -0.357 -1.061 2.676"}}, {"species": "Y(NH2)3", "name": "triamidoyttrium", "formula": "H6N3Y", "spin": "singlet", "starts_relaxed": {"by the learned potential": 32, "by DFT, until clearly higher": 1}, "in_PBE0-D3(BJ)": {"bonds_to_the_centre": [{"ligand": "NH2", "count": 3, "distances_Å": {"Y–N": 2.15}, "bond_order": 0.96, "relaxed_force_constant_N_per_m": 230, "ligand's_intrinsic_charge_e": -0.46}], "angles_degrees": {"N–Y–N": [120]}, "centre's_charge_e": {"intrinsic": 1.37, "Bader": 2.15}, "dipole_moment_D": 0.0, "highest_filled_level_eV": -6.39, "orbital_gap_eV": 5.21, "zero_point_energy_kJ_per_mol": 188.9, "entropy_at_298_K_J_per_mol_K": 353, "strongest_harmonic_infrared_bands_[cm⁻¹,km/mol]": [[500, 456], [563, 500], [1549, 92], [3534, 14], [3617, 11]], "atoms_Å": "Y 0.000 0.000 0.000; N 1.573 0.536 -1.364; H 2.570 0.472 -1.194; H 1.478 0.903 -2.304; N 0.484 -0.766 1.949; H 1.405 -0.922 2.341; H -0.171 -1.049 2.668; N -2.057 0.228 -0.583; H -2.882 0.012 -0.037; H -2.399 0.577 -1.471"}}], "notes_on_the_results": {"remarks": ["The dimer is bridged by 4 NH2."]}, "run_times": ["search over shapes, conformers and spins, with the learned potential OrbMol-v2, 2 runs (10 to 20 atoms): 51 to 401 s each on 4 vCPUs (AMD EPYC).", "PBE0-D3(BJ) relaxations and vibrations, in the DFT code (20 atoms): 1,082 s on 8 vCPUs (AMD EPYC).", "single points in four functionals, with PBE0's charges and bond orders, in the DFT code (20 atoms): 221 s on 8 vCPUs (AMD EPYC).", "PBE0-D3(BJ) relaxations and vibrations, in the DFT code (10 atoms): 158 s on 4 vCPUs (AMD EPYC).", "single points in four functionals, with PBE0's charges and bond orders, in the DFT code (10 atoms): 102 s on 4 vCPUs (AMD EPYC).", "PBE0 single points without and with spin–orbit coupling, in the DFT code (20 atoms): 19 s on 8 vCPUs (AMD EPYC).", "CCSD(T) in a triple-zeta basis, and MP2 in a quadruple-zeta one, in the DFT code (20 atoms): 600 s on 32 vCPUs (AMD EPYC).", "PBE0 single points without and with spin–orbit coupling, in the DFT code (10 atoms): 10 s on 4 vCPUs (AMD EPYC).", "CCSD(T) in a triple-zeta basis, and MP2 in a quadruple-zeta one, in the DFT code (10 atoms): 39 s on 16 vCPUs (Intel Xeon)."]}